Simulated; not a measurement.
{"series": "Core levels after adsorption of CF3COOH on the metals, nitrides and oxides that meet in selective deposition", "what_changes": "the surface", "about": "These values are gathered from the members' own records, and the series may have further members that aren't given here. A pair of members is compared in the methods that have both. The methods disagree on it if two put it in opposite orders, each by more than any stated margin, and it's otherwise too close to tell if one is within that margin. Signs are counted likewise. A percentage is null where the mean size is within the margin. Agreement between methods doesn't show that they're right.", "quantities": [{"quantity": "O 1s binding energy from the Fermi level, in eV", "methods_and_checks": ["Plane-wave PAW DFT in VASP 6.6.1, as the difference of total energies with and without a core hole, corrected on a surface for the hole's periodic images. Each functional takes the same structure, which r²SCAN+rVV10 in our DFT code relaxed, mostly from a learned potential's proposal. Each element's binding energies are tied to one measured line, so the functionals' agreement on their size shows little, and it's their changes between members that test them. The runs have a frozen core, and on our test molecules r²SCAN's 2p shifts of Al, Si, P and S were on average 6 to 7% larger than all-electron PySCF's, by up to 0.6 eV, and some metals' were off by as large a share or more. A small shift whose initial- and final-state parts nearly cancel can be off by a larger one. A member with unlike atoms of an element gives the sort that its note names. Unless the quantity names an element, that atom can be of another element from one member to the next, as the one that binds comes first. Outside metals each face has its own zero, its vacuum level, so a change of binding energy between faces includes that of their potentials, and spectra wouldn't show it as it stands. Members can differ in their site and coverage, and their own records have the known errors."], "members": [{"member": "bare Cu(111)", "note": "1s of O in CF3COOH, bonded to C, and to Cu of the surface; its sort is unchecked against measurements", "r²SCAN": 532.31, "RPBE": 532.16, "PBEsol": 532.26}, {"member": "bare Co(0001)", "note": "1s of O in CF3COOH, bonded to C, and to 3 Co of the surface; its sort is unchecked against measurements", "r²SCAN": 531.08, "RPBE": 531.13, "PBEsol": 531.32}, {"member": "bare Ru(0001)", "note": "1s of O in CF3COOH, bonded to C, and to Ru of the surface; its sort is unchecked against measurements", "r²SCAN": 530.23, "RPBE": 530.29, "PBEsol": 530.45}, {"member": "Ru(0001), with a quarter layer of O in hcp hollows (2×2)", "note": "1s of O in CF3COOH, bonded to C, and to Ru of the surface; its sort is unchecked against measurements", "r²SCAN": 532.34, "RPBE": 532.2, "PBEsol": 532.33}, {"member": "bare Mo(110)", "note": "1s of O in CF3COOH, bonded to C, and to 2 Mo of the surface; its sort is unchecked against measurements", "r²SCAN": 531.42, "RPBE": 531.43, "PBEsol": 531.62}, {"member": "Mo(110), with half a layer of O in threefold hollows (2×1)", "note": "1s of O in CF3COOH, bonded to C, and to 2 Mo of the surface; its sort is unchecked against measurements", "r²SCAN": 532.93, "RPBE": 532.78, "PBEsol": 532.95}, {"member": "bare W(110)", "note": "1s of O in CF3COOH, bonded to C, and to 2 W of the surface; its sort is unchecked against measurements", "r²SCAN": 531.72, "RPBE": 531.74, "PBEsol": 531.93}, {"member": "bare TiN(100)", "note": "1s of O in CF3COOH, bonded to C, and to Ti of the surface; its sort is unchecked against measurements", "r²SCAN": 531.7, "RPBE": 531.55, "PBEsol": 531.67}], "agreement": {"margin": 0.1, "all methods": {"on_each_member's_sign": {"agree": 8, "disagree": 0}, "on_each_pair's_order": {"agree": 25, "disagree": 0, "too_close_to_tell": 3}}, "RPBE against r²SCAN": {"on_each_member's_sign": {"agree": 8, "disagree": 0}, "on_each_pair's_order": {"agree": 26, "disagree": 0, "too_close_to_tell": 2}, "mean_difference": -0.0563, "mean_absolute_difference_as_percent_of_the_mean_size": 0.0, "mean_absolute_difference_in_changes_between_members_as_percent_of_their_mean_size": 11.2}, "PBEsol against r²SCAN": {"on_each_member's_sign": {"agree": 8, "disagree": 0}, "on_each_pair's_order": {"agree": 25, "disagree": 0, "too_close_to_tell": 3}, "mean_difference": 0.1, "mean_absolute_difference_as_percent_of_the_mean_size": 0.0, "mean_absolute_difference_in_changes_between_members_as_percent_of_their_mean_size": 14.8}}}, {"quantity": "shift from free CF3COOH's O bonded to C, in eV", "methods_and_checks": ["Plane-wave PAW DFT in VASP 6.6.1, as the difference of total energies with and without a core hole, corrected on a surface for the hole's periodic images. Each functional takes the same structure, which r²SCAN+rVV10 in our DFT code relaxed, mostly from a learned potential's proposal. Each element's binding energies are tied to one measured line, so the functionals' agreement on their size shows little, and it's their changes between members that test them. The runs have a frozen core, and on our test molecules r²SCAN's 2p shifts of Al, Si, P and S were on average 6 to 7% larger than all-electron PySCF's, by up to 0.6 eV, and some metals' were off by as large a share or more. A small shift whose initial- and final-state parts nearly cancel can be off by a larger one. A member with unlike atoms of an element gives the sort that its note names. Unless the quantity names an element, that atom can be of another element from one member to the next, as the one that binds comes first. Outside metals each face has its own zero, its vacuum level, so a change of binding energy between faces includes that of their potentials, and spectra wouldn't show it as it stands. Members can differ in their site and coverage, and their own records have the known errors."], "members": [{"member": "bare Cu(111)", "note": "1s of O in CF3COOH, bonded to C, and to Cu of the surface; counted from free CF3COOH's O bonded to C; its sort is unchecked against measurements", "r²SCAN": -2.3, "RPBE": -2.51, "PBEsol": -2.3}, {"member": "bare Co(0001)", "note": "1s of O in CF3COOH, bonded to C, and to 3 Co of the surface; counted from free CF3COOH's O bonded to C; its sort is unchecked against measurements", "PBEsol": -3.06}, {"member": "bare Ru(0001)", "note": "1s of O in CF3COOH, bonded to C, and to Ru of the surface; counted from free CF3COOH's O bonded to C; its sort is unchecked against measurements", "RPBE": -4.12, "PBEsol": -3.85}, {"member": "Ru(0001), with a quarter layer of O in hcp hollows (2×2)", "note": "1s of O in CF3COOH, bonded to C, and to Ru of the surface; counted from free CF3COOH's O bonded to C; its sort is unchecked against measurements", "r²SCAN": -1.91, "RPBE": -2.06, "PBEsol": -1.85}, {"member": "bare Mo(110)", "note": "1s of O in CF3COOH, bonded to C, and to 2 Mo of the surface; counted from free CF3COOH's O bonded to C; its sort is unchecked against measurements", "PBEsol": -3.12}, {"member": "Mo(110), with half a layer of O in threefold hollows (2×1)", "note": "1s of O in CF3COOH, bonded to C, and to 2 Mo of the surface; counted from free CF3COOH's O bonded to C; its sort is unchecked against measurements", "r²SCAN": -1.44, "RPBE": -1.6, "PBEsol": -1.38}, {"member": "bare W(110)", "note": "1s of O in CF3COOH, bonded to C, and to 2 W of the surface; counted from free CF3COOH's O bonded to C; its sort is unchecked against measurements", "RPBE": -2.86, "PBEsol": -2.64}, {"member": "bare TiN(100)", "note": "1s of O in CF3COOH, bonded to C, and to Ti of the surface; counted from free CF3COOH's O bonded to C; its sort is unchecked against measurements", "r²SCAN": -5.06, "RPBE": -5.1, "PBEsol": -4.91}, {"member": "hydroxylated α-Al₂O₃(0001), with 15.3 bridging OH per nm²", "note": "1s of O in CF3COOH, bonded to C; counted from free CF3COOH's O bonded to C; its own record has a doubt; its sort is unchecked against measurements", "r²SCAN": -2.77, "HSE06": -2.84, "PBEsol": -2.76}, {"member": "hydroxylated monoclinic HfO₂(-111), with 2.3 terminal OH and 2.3 bridging OH per nm²", "note": "1s of O in CF3COOH, bonded to C, and to Hf of the surface; counted from free CF3COOH's O bonded to C; its sort is unchecked against measurements", "r²SCAN": -3.15, "HSE06": -3.2, "PBEsol": -3.11}, {"member": "amorphous SiO₂ with 4.1 OH per nm²", "note": "1s of O in CF3COOH (which has no bond to the surface), bonded to C; counted from free CF3COOH's O bonded to C; its sort is unchecked against measurements", "r²SCAN": -0.69, "HSE06": -0.71, "PBEsol": -0.75}, {"member": "α-cristobalite SiO₂(101) with 4.9 single silanols per nm²", "note": "1s of O in CF3COOH (which has no bond to the surface), bonded to C; counted from free CF3COOH's O bonded to C; its sort is unchecked against measurements", "r²SCAN": -0.56, "HSE06": -0.59, "PBEsol": -0.59}, {"member": "amorphous SiO₂ with 4.1 Si–CH₃ per nm²", "note": "1s of O in CF3COOH (which has no bond to the surface), bonded to C; counted from free CF3COOH's O bonded to C; its sort is unchecked against measurements", "r²SCAN": -1.71, "HSE06": -1.74, "PBEsol": -1.77}, {"member": "α-cristobalite SiO₂(101) with 2.4 OSiMe₃ and 2.4 OH per nm²", "note": "1s of O in CF3COOH (which has no bond to the surface), bonded to C; counted from free CF3COOH's O bonded to C; its sort is unchecked against measurements", "r²SCAN": -1.49, "HSE06": -1.53, "PBEsol": -1.54}]}, {"quantity": "F 1s binding energy from the Fermi level, in eV", "methods_and_checks": ["Plane-wave PAW DFT in VASP 6.6.1, as the difference of total energies with and without a core hole, corrected on a surface for the hole's periodic images. Each functional takes the same structure, which r²SCAN+rVV10 in our DFT code relaxed, mostly from a learned potential's proposal. Each element's binding energies are tied to one measured line, so the functionals' agreement on their size shows little, and it's their changes between members that test them. The runs have a frozen core, and on our test molecules r²SCAN's 2p shifts of Al, Si, P and S were on average 6 to 7% larger than all-electron PySCF's, by up to 0.6 eV, and some metals' were off by as large a share or more. A small shift whose initial- and final-state parts nearly cancel can be off by a larger one. A member with unlike atoms of an element gives the sort that its note names. Unless the quantity names an element, that atom can be of another element from one member to the next, as the one that binds comes first. Outside metals each face has its own zero, its vacuum level, so a change of binding energy between faces includes that of their potentials, and spectra wouldn't show it as it stands. Members can differ in their site and coverage, and their own records have the known errors."], "members": [{"member": "bare Cu(111)", "note": "1s of F in CF3COOH, bonded to C; its own record has a doubt; its sort is unchecked against measurements. With a hole in every cell the work function is under 2 eV, so the species probably draws too many electrons.", "r²SCAN": 688.41, "RPBE": 688.27, "PBEsol": 688.23}, {"member": "bare Co(0001)", "note": "1s of F in CF3COOH, bonded to C; its sort is unchecked against measurements", "r²SCAN": 687.51, "RPBE": 687.51, "PBEsol": 687.49}, {"member": "bare Ru(0001)", "note": "1s of F in CF3COOH, bonded to C; its sort is unchecked against measurements", "r²SCAN": 687.08, "RPBE": 687.03, "PBEsol": 687.0}, {"member": "Ru(0001), with a quarter layer of O in hcp hollows (2×2)", "note": "1s of F in CF3COOH, bonded to C; its own record has a doubt; its sort is unchecked against measurements", "r²SCAN": 688.06, "RPBE": 687.96, "PBEsol": 687.92}, {"member": "bare Mo(110)", "note": "1s of F in CF3COOH, bonded to C; its sort is unchecked against measurements", "r²SCAN": 687.7, "RPBE": 687.63, "PBEsol": 687.61}, {"member": "Mo(110), with half a layer of O in threefold hollows (2×1)", "note": "1s of F in CF3COOH, bonded to C; its sort is unchecked against measurements", "r²SCAN": 688.27, "RPBE": 688.16, "PBEsol": 688.15}, {"member": "bare W(110)", "note": "1s of F in CF3COOH, bonded to C; its sort is unchecked against measurements", "r²SCAN": 687.73, "RPBE": 687.69, "PBEsol": 687.69}, {"member": "bare TiN(100)", "note": "1s of F in CF3COOH, bonded to C, and to Ti of the surface; its sort is unchecked against measurements", "r²SCAN": 689.21, "RPBE": 688.91, "PBEsol": 688.92}], "agreement": {"margin": 0.1, "all methods": {"on_each_member's_sign": {"agree": 8, "disagree": 0}, "on_each_pair's_order": {"agree": 26, "disagree": 0, "too_close_to_tell": 2}}, "RPBE against r²SCAN": {"on_each_member's_sign": {"agree": 8, "disagree": 0}, "on_each_pair's_order": {"agree": 27, "disagree": 0, "too_close_to_tell": 1}, "mean_difference": -0.101, "mean_absolute_difference_as_percent_of_the_mean_size": 0.0, "mean_absolute_difference_in_changes_between_members_as_percent_of_their_mean_size": 13.1}, "PBEsol against r²SCAN": {"on_each_member's_sign": {"agree": 8, "disagree": 0}, "on_each_pair's_order": {"agree": 26, "disagree": 0, "too_close_to_tell": 2}, "mean_difference": -0.12, "mean_absolute_difference_as_percent_of_the_mean_size": 0.0, "mean_absolute_difference_in_changes_between_members_as_percent_of_their_mean_size": 13.1}}}, {"quantity": "shift from free CF3COOH's F bonded to C, in eV", "methods_and_checks": ["Plane-wave PAW DFT in VASP 6.6.1, as the difference of total energies with and without a core hole, corrected on a surface for the hole's periodic images. Each functional takes the same structure, which r²SCAN+rVV10 in our DFT code relaxed, mostly from a learned potential's proposal. Each element's binding energies are tied to one measured line, so the functionals' agreement on their size shows little, and it's their changes between members that test them. The runs have a frozen core, and on our test molecules r²SCAN's 2p shifts of Al, Si, P and S were on average 6 to 7% larger than all-electron PySCF's, by up to 0.6 eV, and some metals' were off by as large a share or more. A small shift whose initial- and final-state parts nearly cancel can be off by a larger one. A member with unlike atoms of an element gives the sort that its note names. Unless the quantity names an element, that atom can be of another element from one member to the next, as the one that binds comes first. Outside metals each face has its own zero, its vacuum level, so a change of binding energy between faces includes that of their potentials, and spectra wouldn't show it as it stands. Members can differ in their site and coverage, and their own records have the known errors."], "members": [{"member": "bare Cu(111)", "note": "1s of F in CF3COOH, bonded to C; counted from free CF3COOH's F bonded to C; its own record has a doubt; its sort is unchecked against measurements. With a hole in every cell the work function is under 2 eV, so the species probably draws too many electrons.", "r²SCAN": -1.31, "RPBE": -1.48, "PBEsol": -1.39}, {"member": "bare Co(0001)", "note": "1s of F in CF3COOH, bonded to C; counted from free CF3COOH's F bonded to C; its sort is unchecked against measurements", "r²SCAN": -2.05, "RPBE": -2.07, "PBEsol": -1.94}, {"member": "bare Ru(0001)", "note": "1s of F in CF3COOH, bonded to C; counted from free CF3COOH's F bonded to C; its sort is unchecked against measurements", "r²SCAN": -2.44, "RPBE": -2.46, "PBEsol": -2.36}, {"member": "Ru(0001), with a quarter layer of O in hcp hollows (2×2)", "note": "1s of F in CF3COOH, bonded to C; counted from free CF3COOH's F bonded to C; its own record has a doubt; its sort is unchecked against measurements", "r²SCAN": -1.3, "RPBE": -1.38, "PBEsol": -1.31}, {"member": "bare Mo(110)", "note": "1s of F in CF3COOH, bonded to C; counted from free CF3COOH's F bonded to C; its sort is unchecked against measurements", "r²SCAN": -2.24, "RPBE": -2.28, "PBEsol": -2.18}, {"member": "Mo(110), with half a layer of O in threefold hollows (2×1)", "note": "1s of F in CF3COOH, bonded to C; counted from free CF3COOH's F bonded to C; its sort is unchecked against measurements", "r²SCAN": -1.21, "RPBE": -1.29, "PBEsol": -1.23}, {"member": "bare W(110)", "note": "1s of F in CF3COOH, bonded to C; counted from free CF3COOH's F bonded to C; its sort is unchecked against measurements", "r²SCAN": -1.93, "RPBE": -1.99, "PBEsol": -1.92}, {"member": "bare TiN(100)", "note": "1s of F in CF3COOH, bonded to C, and to Ti of the surface; counted from free CF3COOH's F bonded to C; its sort is unchecked against measurements", "r²SCAN": -2.66, "PBEsol": -2.71}, {"member": "hydroxylated α-Al₂O₃(0001), with 15.3 bridging OH per nm²", "note": "1s of F in CF3COOH, bonded to C; counted from free CF3COOH's F bonded to C; its own record has a doubt; its sort is unchecked against measurements", "r²SCAN": -1.93, "HSE06": -1.94, "PBEsol": -1.94}, {"member": "hydroxylated monoclinic HfO₂(-111), with 2.3 terminal OH and 2.3 bridging OH per nm²", "note": "1s of F in CF3COOH, bonded to C; counted from free CF3COOH's F bonded to C; its sort is unchecked against measurements", "r²SCAN": -1.89, "HSE06": -1.93, "PBEsol": -1.89}, {"member": "amorphous SiO₂ with 4.1 OH per nm²", "note": "1s of F in CF3COOH (which has no bond to the surface), bonded to C; counted from free CF3COOH's F bonded to C; its sort is unchecked against measurements", "r²SCAN": -0.78, "HSE06": -0.79, "PBEsol": -0.84}, {"member": "α-cristobalite SiO₂(101) with 4.9 single silanols per nm²", "note": "1s of F in CF3COOH (which has no bond to the surface), bonded to C; counted from free CF3COOH's F bonded to C; its sort is unchecked against measurements", "r²SCAN": -0.39, "HSE06": -0.39, "PBEsol": -0.44}, {"member": "amorphous SiO₂ with 4.1 Si–CH₃ per nm²", "note": "1s of F in CF3COOH (which has no bond to the surface), bonded to C; counted from free CF3COOH's F bonded to C; its sort is unchecked against measurements", "r²SCAN": -1.15, "HSE06": -1.19, "PBEsol": -1.22}, {"member": "α-cristobalite SiO₂(101) with 2.4 OSiMe₃ and 2.4 OH per nm²", "note": "1s of F in CF3COOH (which has no bond to the surface), bonded to C; counted from free CF3COOH's F bonded to C; its sort is unchecked against measurements", "r²SCAN": -1.12, "HSE06": -1.12, "PBEsol": -1.16}]}, {"quantity": "C 1s binding energy from the Fermi level, in eV", "methods_and_checks": ["Plane-wave PAW DFT in VASP 6.6.1, as the difference of total energies with and without a core hole, corrected on a surface for the hole's periodic images. Each functional takes the same structure, which r²SCAN+rVV10 in our DFT code relaxed, mostly from a learned potential's proposal. Each element's binding energies are tied to one measured line, so the functionals' agreement on their size shows little, and it's their changes between members that test them. The runs have a frozen core, and on our test molecules r²SCAN's 2p shifts of Al, Si, P and S were on average 6 to 7% larger than all-electron PySCF's, by up to 0.6 eV, and some metals' were off by as large a share or more. A small shift whose initial- and final-state parts nearly cancel can be off by a larger one. A member with unlike atoms of an element gives the sort that its note names. Unless the quantity names an element, that atom can be of another element from one member to the next, as the one that binds comes first. Outside metals each face has its own zero, its vacuum level, so a change of binding energy between faces includes that of their potentials, and spectra wouldn't show it as it stands. Members can differ in their site and coverage, and their own records have the known errors."], "members": [{"member": "bare Cu(111)", "note": "1s of C in CF3COOH, bonded to 2 O and C; its sort is unchecked against measurements", "r²SCAN": 287.81, "RPBE": 287.57, "PBEsol": 287.7}, {"member": "bare Co(0001)", "note": "1s of C in CF3COOH, bonded to 2 O and C, and to Co of the surface; its sort is unchecked against measurements", "r²SCAN": 286.34, "RPBE": 286.43, "PBEsol": 286.59}, {"member": "bare Ru(0001)", "note": "1s of C in CF3COOH, bonded to 2 O and C, and to Ru of the surface; its sort is unchecked against measurements", "r²SCAN": 286.23, "RPBE": 286.23, "PBEsol": 286.36}, {"member": "Ru(0001), with a quarter layer of O in hcp hollows (2×2)", "note": "1s of C in CF3COOH, bonded to 2 O and C; its sort is unchecked against measurements", "r²SCAN": 287.68, "RPBE": 287.44, "PBEsol": 287.56}, {"member": "bare Mo(110)", "note": "1s of C in CF3COOH, bonded to 2 O and C, and to Mo of the surface; its sort is unchecked against measurements", "r²SCAN": 286.65, "RPBE": 286.61, "PBEsol": 286.75}, {"member": "Mo(110), with half a layer of O in threefold hollows (2×1)", "note": "1s of C in CF3COOH, bonded to 2 O and C; its sort is unchecked against measurements", "r²SCAN": 287.58, "RPBE": 287.36, "PBEsol": 287.51}, {"member": "bare W(110)", "note": "1s of C in CF3COOH, bonded to 2 O and C, and to W of the surface; its sort is unchecked against measurements", "r²SCAN": 286.84, "RPBE": 286.8, "PBEsol": 286.94}, {"member": "bare TiN(100)", "note": "1s of C in CF3COOH, bonded to 2 O and C, and to N of the surface; its sort is unchecked against measurements", "r²SCAN": 289.42, "RPBE": 289.14, "PBEsol": 289.2}], "agreement": {"margin": 0.1, "all methods": {"on_each_member's_sign": {"agree": 8, "disagree": 0}, "on_each_pair's_order": {"agree": 27, "disagree": 0, "too_close_to_tell": 1}}, "RPBE against r²SCAN": {"on_each_member's_sign": {"agree": 8, "disagree": 0}, "on_each_pair's_order": {"agree": 27, "disagree": 0, "too_close_to_tell": 1}, "mean_difference": -0.121, "mean_absolute_difference_as_percent_of_the_mean_size": 0.1, "mean_absolute_difference_in_changes_between_members_as_percent_of_their_mean_size": 13.6}, "PBEsol against r²SCAN": {"on_each_member's_sign": {"agree": 8, "disagree": 0}, "on_each_pair's_order": {"agree": 27, "disagree": 0, "too_close_to_tell": 1}, "mean_difference": 0.0075, "mean_absolute_difference_as_percent_of_the_mean_size": 0.0, "mean_absolute_difference_in_changes_between_members_as_percent_of_their_mean_size": 15.9}}}, {"quantity": "shift from free CF3COOH's C bonded to 2 O and C, in eV", "methods_and_checks": ["Plane-wave PAW DFT in VASP 6.6.1, as the difference of total energies with and without a core hole, corrected on a surface for the hole's periodic images. Each functional takes the same structure, which r²SCAN+rVV10 in our DFT code relaxed, mostly from a learned potential's proposal. Each element's binding energies are tied to one measured line, so the functionals' agreement on their size shows little, and it's their changes between members that test them. The runs have a frozen core, and on our test molecules r²SCAN's 2p shifts of Al, Si, P and S were on average 6 to 7% larger than all-electron PySCF's, by up to 0.6 eV, and some metals' were off by as large a share or more. A small shift whose initial- and final-state parts nearly cancel can be off by a larger one. A member with unlike atoms of an element gives the sort that its note names. Unless the quantity names an element, that atom can be of another element from one member to the next, as the one that binds comes first. Outside metals each face has its own zero, its vacuum level, so a change of binding energy between faces includes that of their potentials, and spectra wouldn't show it as it stands. Members can differ in their site and coverage, and their own records have the known errors."], "members": [{"member": "bare Cu(111)", "note": "1s of C in CF3COOH, bonded to 2 O and C; counted from free CF3COOH's C bonded to 2 O and C; its sort is unchecked against measurements", "r²SCAN": -3.74, "RPBE": -3.83, "PBEsol": -3.62}, {"member": "bare Co(0001)", "note": "1s of C in CF3COOH, bonded to 2 O and C, and to Co of the surface; counted from free CF3COOH's C bonded to 2 O and C; its sort is unchecked against measurements", "r²SCAN": -5.05, "RPBE": -4.81, "PBEsol": -4.55}, {"member": "bare Ru(0001)", "note": "1s of C in CF3COOH, bonded to 2 O and C, and to Ru of the surface; counted from free CF3COOH's C bonded to 2 O and C; its sort is unchecked against measurements", "r²SCAN": -5.12, "RPBE": -4.92, "PBEsol": -4.7}, {"member": "Ru(0001), with a quarter layer of O in hcp hollows (2×2)", "note": "1s of C in CF3COOH, bonded to 2 O and C; counted from free CF3COOH's C bonded to 2 O and C; its sort is unchecked against measurements", "r²SCAN": -3.51, "RPBE": -3.55, "PBEsol": -3.38}, {"member": "bare Mo(110)", "note": "1s of C in CF3COOH, bonded to 2 O and C, and to Mo of the surface; counted from free CF3COOH's C bonded to 2 O and C; its sort is unchecked against measurements", "r²SCAN": -5.11, "RPBE": -4.96, "PBEsol": -4.75}, {"member": "Mo(110), with half a layer of O in threefold hollows (2×1)", "note": "1s of C in CF3COOH, bonded to 2 O and C; counted from free CF3COOH's C bonded to 2 O and C; its sort is unchecked against measurements", "r²SCAN": -3.72, "RPBE": -3.75, "PBEsol": -3.58}, {"member": "bare W(110)", "note": "1s of C in CF3COOH, bonded to 2 O and C, and to W of the surface; counted from free CF3COOH's C bonded to 2 O and C; its sort is unchecked against measurements", "r²SCAN": -4.65, "RPBE": -4.53, "PBEsol": -4.38}, {"member": "bare TiN(100)", "note": "1s of C in CF3COOH, bonded to 2 O and C, and to N of the surface; counted from free CF3COOH's C bonded to 2 O and C; its sort is unchecked against measurements", "r²SCAN": -4.27, "RPBE": -4.25, "PBEsol": -4.14}, {"member": "hydroxylated α-Al₂O₃(0001), with 15.3 bridging OH per nm²", "note": "1s of C in CF3COOH, bonded to 2 O and C; counted from free CF3COOH's C bonded to 2 O and C; its own record has a doubt; its sort is unchecked against measurements. Its energy was slow to settle, probably as electrons drifted into a level that the hole pulls down, so every functional's value may include some or all of that transfer. Its values, but for PBEsol's, are from a second start, which stops sooner, with less transfer of electrons, and where a transfer is real the first may be the better.", "HSE06": -2.8, "PBEsol": -2.84}, {"member": "hydroxylated monoclinic HfO₂(-111), with 2.3 terminal OH and 2.3 bridging OH per nm²", "note": "1s of C in CF3COOH, bonded to 2 O and C, and to O of the surface; counted from free CF3COOH's C bonded to 2 O and C; its sort is unchecked against measurements", "r²SCAN": -1.9, "HSE06": -1.94, "PBEsol": -1.87}, {"member": "amorphous SiO₂ with 4.1 OH per nm²", "note": "1s of C in CF3COOH (which has no bond to the surface), bonded to 2 O and C; counted from free CF3COOH's C bonded to 2 O and C; its sort is unchecked against measurements", "r²SCAN": -0.68, "HSE06": -0.66, "PBEsol": -0.75}, {"member": "α-cristobalite SiO₂(101) with 4.9 single silanols per nm²", "note": "1s of C in CF3COOH (which has no bond to the surface), bonded to 2 O and C; counted from free CF3COOH's C bonded to 2 O and C; its own record has a doubt; its sort is unchecked against measurements. Its energy was slow to settle, probably as electrons drifted into a level that the hole pulls down, so every functional's value may include some or all of that transfer.", "HSE06": -0.5, "PBEsol": -0.6}, {"member": "amorphous SiO₂ with 4.1 Si–CH₃ per nm²", "note": "1s of C in CF3COOH (which has no bond to the surface), bonded to 2 O and C; counted from free CF3COOH's C bonded to 2 O and C; its own record has a doubt; its sort is unchecked against measurements. Its energy was slow to settle, probably as electrons drifted into a level that the hole pulls down, so every functional's value may include some or all of that transfer.", "r²SCAN": -1.62, "HSE06": -1.62, "PBEsol": -1.7}, {"member": "α-cristobalite SiO₂(101) with 2.4 OSiMe₃ and 2.4 OH per nm²", "note": "1s of C in CF3COOH (which has no bond to the surface), bonded to 2 O and C; counted from free CF3COOH's C bonded to 2 O and C; its own record has a doubt; its sort is unchecked against measurements. Its energy was slow to settle, probably as electrons drifted into a level that the hole pulls down, so every functional's value may include some or all of that transfer.", "r²SCAN": -1.51, "HSE06": -1.43, "PBEsol": -1.5}]}, {"quantity": "shift from free CF3COOH's O bonded to H and C, in eV", "methods_and_checks": ["Plane-wave PAW DFT in VASP 6.6.1, as the difference of total energies with and without a core hole, corrected on a surface for the hole's periodic images. Each functional takes the same structure, which r²SCAN+rVV10 in our DFT code relaxed, mostly from a learned potential's proposal. Each element's binding energies are tied to one measured line, so the functionals' agreement on their size shows little, and it's their changes between members that test them. The runs have a frozen core, and on our test molecules r²SCAN's 2p shifts of Al, Si, P and S were on average 6 to 7% larger than all-electron PySCF's, by up to 0.6 eV, and some metals' were off by as large a share or more. A small shift whose initial- and final-state parts nearly cancel can be off by a larger one. A member with unlike atoms of an element gives the sort that its note names. Unless the quantity names an element, that atom can be of another element from one member to the next, as the one that binds comes first. Outside metals each face has its own zero, its vacuum level, so a change of binding energy between faces includes that of their potentials, and spectra wouldn't show it as it stands. Members can differ in their site and coverage, and their own records have the known errors."], "members": [{"member": "bare Cu(111)", "note": "1s of O in CF3COOH, bonded to H and C; counted from free CF3COOH's O bonded to H and C; its sort is unchecked against measurements", "r²SCAN": -2.84, "RPBE": -2.99, "PBEsol": -2.84}, {"member": "bare Co(0001)", "note": "1s of O in CF3COOH, bonded to H and C, and to Co of the surface; counted from free CF3COOH's O bonded to H and C; its sort is unchecked against measurements", "r²SCAN": -3.32, "RPBE": -3.35, "PBEsol": -3.1}, {"member": "bare Ru(0001)", "note": "1s of O in CF3COOH, bonded to H and C, and to Ru of the surface; counted from free CF3COOH's O bonded to H and C; its sort is unchecked against measurements", "r²SCAN": -3.81, "RPBE": -3.8, "PBEsol": -3.57}, {"member": "Ru(0001), with a quarter layer of O in hcp hollows (2×2)", "note": "1s of O in CF3COOH, bonded to H and C; counted from free CF3COOH's O bonded to H and C; its sort is unchecked against measurements", "r²SCAN": -2.88, "RPBE": -2.98, "PBEsol": -2.84}, {"member": "bare Mo(110)", "note": "1s of O in CF3COOH, bonded to H and C, and to Mo of the surface; counted from free CF3COOH's O bonded to H and C; its sort is unchecked against measurements", "r²SCAN": -3.38, "RPBE": -3.42, "PBEsol": -3.19}, {"member": "Mo(110), with half a layer of O in threefold hollows (2×1)", "note": "1s of O in CF3COOH, bonded to H and C; counted from free CF3COOH's O bonded to H and C; its sort is unchecked against measurements", "r²SCAN": -3.11, "RPBE": -3.21, "PBEsol": -3.07}, {"member": "bare W(110)", "note": "1s of O in CF3COOH, bonded to H and C, and to W of the surface; counted from free CF3COOH's O bonded to H and C; its sort is unchecked against measurements", "r²SCAN": -2.93, "RPBE": -2.98, "PBEsol": -2.81}, {"member": "bare TiN(100)", "note": "1s of O in CF3COOH, bonded to H and C, and to Ti of the surface; counted from free CF3COOH's O bonded to H and C; its sort is unchecked against measurements", "r²SCAN": -4.9, "RPBE": -4.99, "PBEsol": -4.8}, {"member": "hydroxylated α-Al₂O₃(0001), with 15.3 bridging OH per nm²", "note": "1s of O in CF3COOH, bonded to H and C; counted from free CF3COOH's O bonded to H and C; its own record has a doubt; its sort is unchecked against measurements", "r²SCAN": -4.21, "HSE06": -4.28, "PBEsol": -4.17}, {"member": "hydroxylated monoclinic HfO₂(-111), with 2.3 terminal OH and 2.3 bridging OH per nm²", "note": "1s of O in CF3COOH, bonded to H and C, and to Hf of the surface; counted from free CF3COOH's O bonded to H and C; its sort is unchecked against measurements", "r²SCAN": -3.73, "HSE06": -3.72, "PBEsol": -3.69}, {"member": "amorphous SiO₂ with 4.1 OH per nm²", "note": "1s of O in CF3COOH (which has no bond to the surface), bonded to H and C; counted from free CF3COOH's O bonded to H and C; its sort is unchecked against measurements", "r²SCAN": -1.25, "HSE06": -1.25, "PBEsol": -1.32}, {"member": "α-cristobalite SiO₂(101) with 4.9 single silanols per nm²", "note": "1s of O in CF3COOH (which has no bond to the surface), bonded to H and C; counted from free CF3COOH's O bonded to H and C; its sort is unchecked against measurements", "r²SCAN": -1.21, "HSE06": -1.21, "PBEsol": -1.25}, {"member": "amorphous SiO₂ with 4.1 Si–CH₃ per nm²", "note": "1s of O in CF3COOH (which has no bond to the surface), bonded to H and C; counted from free CF3COOH's O bonded to H and C; its sort is unchecked against measurements", "r²SCAN": -2.12, "HSE06": -2.14, "PBEsol": -2.19}, {"member": "α-cristobalite SiO₂(101) with 2.4 OSiMe₃ and 2.4 OH per nm²", "note": "1s of O in CF3COOH (which has no bond to the surface), bonded to H and C; counted from free CF3COOH's O bonded to H and C; its sort is unchecked against measurements", "r²SCAN": -2.09, "HSE06": -2.1, "PBEsol": -2.13}], "agreement": {"margin": 0.1, "all methods": {"on_each_member's_sign": {"agree": 14, "disagree": 0}, "on_each_pair's_order": {"agree": 83, "disagree": 0, "too_close_to_tell": 8}}, "PBEsol against r²SCAN": {"on_each_member's_sign": {"agree": 14, "disagree": 0}, "on_each_pair's_order": {"agree": 83, "disagree": 0, "too_close_to_tell": 8}, "mean_difference": 0.0579, "mean_absolute_difference_as_percent_of_the_mean_size": 3.0, "mean_absolute_difference_in_changes_between_members_as_percent_of_their_mean_size": 9.8}, "RPBE against r²SCAN": {"on_each_member's_sign": {"agree": 8, "disagree": 0}, "on_each_pair's_order": {"agree": 24, "disagree": 0, "too_close_to_tell": 4}, "mean_difference": -0.0688, "mean_absolute_difference_as_percent_of_the_mean_size": 2.1, "mean_absolute_difference_in_changes_between_members_as_percent_of_their_mean_size": 8.2}, "HSE06 against r²SCAN": {"on_each_member's_sign": {"agree": 6, "disagree": 0}, "on_each_pair's_order": {"agree": 13, "disagree": 0, "too_close_to_tell": 2}, "mean_difference": -0.015, "mean_absolute_difference_as_percent_of_the_mean_size": 0.8, "mean_absolute_difference_in_changes_between_members_as_percent_of_their_mean_size": 2.1}}}, {"quantity": "shift from free CF3COOH's C bonded to 3 F and C, in eV", "methods_and_checks": ["Plane-wave PAW DFT in VASP 6.6.1, as the difference of total energies with and without a core hole, corrected on a surface for the hole's periodic images. Each functional takes the same structure, which r²SCAN+rVV10 in our DFT code relaxed, mostly from a learned potential's proposal. Each element's binding energies are tied to one measured line, so the functionals' agreement on their size shows little, and it's their changes between members that test them. The runs have a frozen core, and on our test molecules r²SCAN's 2p shifts of Al, Si, P and S were on average 6 to 7% larger than all-electron PySCF's, by up to 0.6 eV, and some metals' were off by as large a share or more. A small shift whose initial- and final-state parts nearly cancel can be off by a larger one. A member with unlike atoms of an element gives the sort that its note names. Unless the quantity names an element, that atom can be of another element from one member to the next, as the one that binds comes first. Outside metals each face has its own zero, its vacuum level, so a change of binding energy between faces includes that of their potentials, and spectra wouldn't show it as it stands. Members can differ in their site and coverage, and their own records have the known errors."], "members": [{"member": "bare Cu(111)", "note": "1s of C in CF3COOH, bonded to 3 F and C; counted from free CF3COOH's C bonded to 3 F and C; its own record has a doubt; its sort is unchecked against measurements", "r²SCAN": -1.8, "RPBE": -1.97, "PBEsol": -1.86}, {"member": "bare Co(0001)", "note": "1s of C in CF3COOH, bonded to 3 F and C; counted from free CF3COOH's C bonded to 3 F and C; its sort is unchecked against measurements", "r²SCAN": -2.7, "RPBE": -2.67, "PBEsol": -2.5}, {"member": "bare Ru(0001)", "note": "1s of C in CF3COOH, bonded to 3 F and C; counted from free CF3COOH's C bonded to 3 F and C; its sort is unchecked against measurements", "r²SCAN": -3.02, "RPBE": -3.0, "PBEsol": -2.86}, {"member": "Ru(0001), with a quarter layer of O in hcp hollows (2×2)", "note": "1s of C in CF3COOH, bonded to 3 F and C; counted from free CF3COOH's C bonded to 3 F and C; its sort is unchecked against measurements", "r²SCAN": -1.74, "RPBE": -1.83, "PBEsol": -1.74}, {"member": "bare Mo(110)", "note": "1s of C in CF3COOH, bonded to 3 F and C; counted from free CF3COOH's C bonded to 3 F and C; its sort is unchecked against measurements", "r²SCAN": -2.86, "RPBE": -2.9, "PBEsol": -2.76}, {"member": "Mo(110), with half a layer of O in threefold hollows (2×1)", "note": "1s of C in CF3COOH, bonded to 3 F and C; counted from free CF3COOH's C bonded to 3 F and C; its sort is unchecked against measurements", "r²SCAN": -1.67, "RPBE": -1.78, "PBEsol": -1.7}, {"member": "bare W(110)", "note": "1s of C in CF3COOH, bonded to 3 F and C; counted from free CF3COOH's C bonded to 3 F and C; its sort is unchecked against measurements", "r²SCAN": -2.51, "RPBE": -2.56, "PBEsol": -2.48}, {"member": "bare TiN(100)", "note": "1s of C in CF3COOH, bonded to 3 F and C; counted from free CF3COOH's C bonded to 3 F and C; its sort is unchecked against measurements", "r²SCAN": -3.63, "RPBE": -3.75, "PBEsol": -3.63}, {"member": "hydroxylated α-Al₂O₃(0001), with 15.3 bridging OH per nm²", "note": "1s of C in CF3COOH, bonded to 3 F and C; counted from free CF3COOH's C bonded to 3 F and C; its own record has a doubt; its sort is unchecked against measurements", "r²SCAN": -2.25, "HSE06": -2.24, "PBEsol": -2.25}, {"member": "hydroxylated monoclinic HfO₂(-111), with 2.3 terminal OH and 2.3 bridging OH per nm²", "note": "1s of C in CF3COOH, bonded to 3 F and C; counted from free CF3COOH's C bonded to 3 F and C; its sort is unchecked against measurements", "r²SCAN": -2.29, "HSE06": -2.3, "PBEsol": -2.26}, {"member": "amorphous SiO₂ with 4.1 OH per nm²", "note": "1s of C in CF3COOH (which has no bond to the surface), bonded to 3 F and C; counted from free CF3COOH's C bonded to 3 F and C; its sort is unchecked against measurements", "r²SCAN": -0.87, "HSE06": -0.86, "PBEsol": -0.93}, {"member": "α-cristobalite SiO₂(101) with 4.9 single silanols per nm²", "note": "1s of C in CF3COOH (which has no bond to the surface), bonded to 3 F and C; counted from free CF3COOH's C bonded to 3 F and C; its sort is unchecked against measurements", "r²SCAN": -0.5, "HSE06": -0.48}, {"member": "amorphous SiO₂ with 4.1 Si–CH₃ per nm²", "note": "1s of C in CF3COOH (which has no bond to the surface), bonded to 3 F and C; counted from free CF3COOH's C bonded to 3 F and C; its sort is unchecked against measurements", "r²SCAN": -1.32, "HSE06": -1.32, "PBEsol": -1.39}, {"member": "α-cristobalite SiO₂(101) with 2.4 OSiMe₃ and 2.4 OH per nm²", "note": "1s of C in CF3COOH (which has no bond to the surface), bonded to 3 F and C; counted from free CF3COOH's C bonded to 3 F and C; its sort is unchecked against measurements", "r²SCAN": -1.23, "HSE06": -1.21, "PBEsol": -1.27}]}, {"quantity": "shift from the substrate's own line, of a surface atom that the species has changed, in eV", "methods_and_checks": ["Plane-wave PAW DFT in VASP 6.6.1, as the difference of total energies with and without a core hole, corrected on a surface for the hole's periodic images. Each functional takes the same structure, which r²SCAN+rVV10 in our DFT code relaxed, mostly from a learned potential's proposal. Each element's binding energies are tied to one measured line, so the functionals' agreement on their size shows little, and it's their changes between members that test them. The runs have a frozen core, and on our test molecules r²SCAN's 2p shifts of Al, Si, P and S were on average 6 to 7% larger than all-electron PySCF's, by up to 0.6 eV, and some metals' were off by as large a share or more. A small shift whose initial- and final-state parts nearly cancel can be off by a larger one. A member with unlike atoms of an element gives the sort that its note names. Unless the quantity names an element, that atom can be of another element from one member to the next, as the one that binds comes first. Outside metals each face has its own zero, its vacuum level, so a change of binding energy between faces includes that of their potentials, and spectra wouldn't show it as it stands. Members can differ in their site and coverage, and their own records have the known errors."], "members": [{"member": "bare Cu(111)", "note": "2p3/2 of surface Cu bonded to 9 Cu, and to O of the species; its sort is unchecked against measurements", "r²SCAN": -0.34, "RPBE": -0.34, "PBEsol": -0.34}, {"member": "bare Co(0001)", "note": "2p3/2 of surface Co bonded to 9 Co, and to C and O of the species; its own record has a doubt; its sort is unchecked against measurements", "r²SCAN": 0.03, "RPBE": 0.01, "PBEsol": -0.01}, {"member": "bare Ru(0001)", "note": "3d5/2 of surface Ru bonded to 9 Ru, and to O of the species; its sort is unchecked against measurements", "r²SCAN": -0.19, "RPBE": -0.19, "PBEsol": -0.16}, {"member": "Ru(0001), with a quarter layer of O in hcp hollows (2×2)", "note": "3d5/2 of surface Ru bonded to 9 Ru, and to O of the species; its sort is unchecked against measurements", "r²SCAN": -0.27, "RPBE": -0.25, "PBEsol": -0.21}, {"member": "bare Mo(110)", "note": "3d5/2 of surface Mo bonded to 10 Mo, and to O of the species; its sort is unchecked against measurements", "r²SCAN": -0.04, "RPBE": -0.07, "PBEsol": -0.06}, {"member": "Mo(110), with half a layer of O in threefold hollows (2×1)", "note": "3d5/2 of surface Mo bonded to 2 O and 10 Mo, and to O of the species; its sort is unchecked against measurements", "r²SCAN": 0.49, "RPBE": 0.45, "PBEsol": 0.45}, {"member": "bare W(110)", "note": "4f7/2 of surface W bonded to 10 W, and to O of the species; its sort is unchecked against measurements", "r²SCAN": 0.0, "RPBE": 0.0, "PBEsol": 0.02}, {"member": "bare TiN(100)", "note": "2p3/2 of surface Ti bonded to 5 N, and to O of the species; its sort is unchecked against measurements", "r²SCAN": 0.07, "RPBE": 0.04, "PBEsol": 0.04}, {"member": "hydroxylated α-Al₂O₃(0001), with 15.3 bridging OH per nm²", "note": "1s of surface O bonded to 2 H and 2 Al; its own record has a doubt; its sort is unchecked against measurements", "r²SCAN": 2.37, "HSE06": 2.37, "PBEsol": 2.22}, {"member": "hydroxylated monoclinic HfO₂(-111), with 2.3 terminal OH and 2.3 bridging OH per nm²", "note": "4f7/2 of surface Hf bonded to 5 O, and to O of the species; its sort is unchecked against measurements", "r²SCAN": -0.05, "HSE06": -0.03, "PBEsol": -0.06}], "agreement": {"margin": 0.1, "all methods": {"on_each_member's_sign": {"agree": 5, "disagree": 0, "too_close_to_tell": 5}, "on_each_pair's_order": {"agree": 31, "disagree": 0, "too_close_to_tell": 14}}, "PBEsol against r²SCAN": {"on_each_member's_sign": {"agree": 5, "disagree": 0, "too_close_to_tell": 5}, "on_each_pair's_order": {"agree": 31, "disagree": 0, "too_close_to_tell": 14}, "mean_difference": -0.018, "mean_absolute_difference_as_percent_of_the_mean_size": 10.4, "mean_absolute_difference_in_changes_between_members_as_percent_of_their_mean_size": 8.9}, "RPBE against r²SCAN": {"on_each_member's_sign": {"agree": 4, "disagree": 0, "too_close_to_tell": 4}, "on_each_pair's_order": {"agree": 21, "disagree": 0, "too_close_to_tell": 7}, "mean_difference": -0.0125, "mean_absolute_difference_as_percent_of_the_mean_size": 9.8, "mean_absolute_difference_in_changes_between_members_as_percent_of_their_mean_size": 8.3}, "HSE06 against r²SCAN": {"on_each_member's_sign": {"agree": 1, "disagree": 0, "too_close_to_tell": 1}, "on_each_pair's_order": {"agree": 1, "disagree": 0}, "mean_difference": 0.01, "mean_absolute_difference_as_percent_of_the_mean_size": 0.8, "mean_absolute_difference_in_changes_between_members_as_percent_of_their_mean_size": 0.8}}}, {"quantity": "F 1s binding energy from the clean face's vacuum level, in eV", "methods_and_checks": ["Plane-wave PAW DFT in VASP 6.6.1, as the difference of total energies with and without a core hole, corrected on a surface for the hole's periodic images. Each functional takes the same structure, which r²SCAN+rVV10 in our DFT code relaxed, mostly from a learned potential's proposal. Each element's binding energies are tied to one measured line, so the functionals' agreement on their size shows little, and it's their changes between members that test them. The runs have a frozen core, and on our test molecules r²SCAN's 2p shifts of Al, Si, P and S were on average 6 to 7% larger than all-electron PySCF's, by up to 0.6 eV, and some metals' were off by as large a share or more. A small shift whose initial- and final-state parts nearly cancel can be off by a larger one. A member with unlike atoms of an element gives the sort that its note names. Unless the quantity names an element, that atom can be of another element from one member to the next, as the one that binds comes first. Outside metals each face has its own zero, its vacuum level, so a change of binding energy between faces includes that of their potentials, and spectra wouldn't show it as it stands. Members can differ in their site and coverage, and their own records have the known errors."], "members": [{"member": "hydroxylated α-Al₂O₃(0001), with 15.3 bridging OH per nm²", "note": "1s of F in CF3COOH, bonded to C; its own record has a doubt; its sort is unchecked against measurements", "r²SCAN": 692.64, "HSE06": 692.68, "PBEsol": 692.6}, {"member": "hydroxylated monoclinic HfO₂(-111), with 2.3 terminal OH and 2.3 bridging OH per nm²", "note": "1s of F in CF3COOH, bonded to C; its sort is unchecked against measurements", "r²SCAN": 692.68, "HSE06": 692.69, "PBEsol": 692.65}, {"member": "amorphous SiO₂ with 4.1 OH per nm²", "note": "1s of F in CF3COOH (which has no bond to the surface), bonded to C; its sort is unchecked against measurements", "r²SCAN": 693.79, "HSE06": 693.83, "PBEsol": 693.7}, {"member": "α-cristobalite SiO₂(101) with 4.9 single silanols per nm²", "note": "1s of F in CF3COOH (which has no bond to the surface), bonded to C; its sort is unchecked against measurements", "r²SCAN": 694.18, "HSE06": 694.23, "PBEsol": 694.09}, {"member": "amorphous SiO₂ with 4.1 Si–CH₃ per nm²", "note": "1s of F in CF3COOH (which has no bond to the surface), bonded to C; its sort is unchecked against measurements", "r²SCAN": 693.42, "HSE06": 693.43, "PBEsol": 693.31}, {"member": "α-cristobalite SiO₂(101) with 2.4 OSiMe₃ and 2.4 OH per nm²", "note": "1s of F in CF3COOH (which has no bond to the surface), bonded to C; its sort is unchecked against measurements", "r²SCAN": 693.45, "HSE06": 693.5, "PBEsol": 693.38}], "agreement": {"margin": 0.1, "all methods": {"on_each_member's_sign": {"agree": 6, "disagree": 0}, "on_each_pair's_order": {"agree": 13, "disagree": 0, "too_close_to_tell": 2}}, "HSE06 against r²SCAN": {"on_each_member's_sign": {"agree": 6, "disagree": 0}, "on_each_pair's_order": {"agree": 13, "disagree": 0, "too_close_to_tell": 2}, "mean_difference": 0.0333, "mean_absolute_difference_as_percent_of_the_mean_size": 0.0, "mean_absolute_difference_in_changes_between_members_as_percent_of_their_mean_size": 2.9}, "PBEsol against r²SCAN": {"on_each_member's_sign": {"agree": 6, "disagree": 0}, "on_each_pair's_order": {"agree": 13, "disagree": 0, "too_close_to_tell": 2}, "mean_difference": -0.0717, "mean_absolute_difference_as_percent_of_the_mean_size": 0.0, "mean_absolute_difference_in_changes_between_members_as_percent_of_their_mean_size": 5.2}}}, {"quantity": "O 1s binding energy from the clean face's vacuum level, in eV", "methods_and_checks": ["Plane-wave PAW DFT in VASP 6.6.1, as the difference of total energies with and without a core hole, corrected on a surface for the hole's periodic images. Each functional takes the same structure, which r²SCAN+rVV10 in our DFT code relaxed, mostly from a learned potential's proposal. Each element's binding energies are tied to one measured line, so the functionals' agreement on their size shows little, and it's their changes between members that test them. The runs have a frozen core, and on our test molecules r²SCAN's 2p shifts of Al, Si, P and S were on average 6 to 7% larger than all-electron PySCF's, by up to 0.6 eV, and some metals' were off by as large a share or more. A small shift whose initial- and final-state parts nearly cancel can be off by a larger one. A member with unlike atoms of an element gives the sort that its note names. Unless the quantity names an element, that atom can be of another element from one member to the next, as the one that binds comes first. Outside metals each face has its own zero, its vacuum level, so a change of binding energy between faces includes that of their potentials, and spectra wouldn't show it as it stands. Members can differ in their site and coverage, and their own records have the known errors."], "members": [{"member": "hydroxylated α-Al₂O₃(0001), with 15.3 bridging OH per nm²", "note": "1s of O in CF3COOH, bonded to H and C; its own record has a doubt; its sort is unchecked against measurements", "r²SCAN": 537.16, "HSE06": 537.1, "PBEsol": 537.15}, {"member": "hydroxylated monoclinic HfO₂(-111), with 2.3 terminal OH and 2.3 bridging OH per nm²", "note": "1s of O in CF3COOH, bonded to C, and to Hf of the surface; its sort is unchecked against measurements", "r²SCAN": 536.31, "HSE06": 536.29, "PBEsol": 536.37}, {"member": "amorphous SiO₂ with 4.1 OH per nm²", "note": "1s of O in CF3COOH (which has no bond to the surface), bonded to H and C; its sort is unchecked against measurements", "r²SCAN": 540.12, "HSE06": 540.13, "PBEsol": 540.0}, {"member": "α-cristobalite SiO₂(101) with 4.9 single silanols per nm²", "note": "1s of O in CF3COOH (which has no bond to the surface), bonded to C; its sort is unchecked against measurements", "r²SCAN": 538.9, "HSE06": 538.9, "PBEsol": 538.89}, {"member": "amorphous SiO₂ with 4.1 Si–CH₃ per nm²", "note": "1s of O in CF3COOH (which has no bond to the surface), bonded to C; its sort is unchecked against measurements", "r²SCAN": 537.76, "HSE06": 537.76, "PBEsol": 537.71}, {"member": "α-cristobalite SiO₂(101) with 2.4 OSiMe₃ and 2.4 OH per nm²", "note": "1s of O in CF3COOH (which has no bond to the surface), bonded to C; its sort is unchecked against measurements", "r²SCAN": 537.97, "HSE06": 537.97, "PBEsol": 537.94}]}, {"quantity": "C 1s binding energy from the clean face's vacuum level, in eV", "methods_and_checks": ["Plane-wave PAW DFT in VASP 6.6.1, as the difference of total energies with and without a core hole, corrected on a surface for the hole's periodic images. Each functional takes the same structure, which r²SCAN+rVV10 in our DFT code relaxed, mostly from a learned potential's proposal. Each element's binding energies are tied to one measured line, so the functionals' agreement on their size shows little, and it's their changes between members that test them. The runs have a frozen core, and on our test molecules r²SCAN's 2p shifts of Al, Si, P and S were on average 6 to 7% larger than all-electron PySCF's, by up to 0.6 eV, and some metals' were off by as large a share or more. A small shift whose initial- and final-state parts nearly cancel can be off by a larger one. A member with unlike atoms of an element gives the sort that its note names. Unless the quantity names an element, that atom can be of another element from one member to the next, as the one that binds comes first. Outside metals each face has its own zero, its vacuum level, so a change of binding energy between faces includes that of their potentials, and spectra wouldn't show it as it stands. Members can differ in their site and coverage, and their own records have the known errors."], "members": [{"member": "hydroxylated α-Al₂O₃(0001), with 15.3 bridging OH per nm²", "note": "1s of C in CF3COOH, bonded to 2 O and C; its own record has a doubt; its sort is unchecked against measurements. Its energy was slow to settle, probably as electrons drifted into a level that the hole pulls down, so every functional's value may include some or all of that transfer. Its values, but for PBEsol's, are from a second start, which stops sooner, with less transfer of electrons, and where a transfer is real the first may be the better.", "HSE06": 293.85, "PBEsol": 293.4}, {"member": "hydroxylated monoclinic HfO₂(-111), with 2.3 terminal OH and 2.3 bridging OH per nm²", "note": "1s of C in CF3COOH, bonded to 2 O and C, and to O of the surface; its sort is unchecked against measurements", "r²SCAN": 294.5, "HSE06": 294.71, "PBEsol": 294.37}, {"member": "amorphous SiO₂ with 4.1 OH per nm²", "note": "1s of C in CF3COOH (which has no bond to the surface), bonded to 3 F and C; its sort is unchecked against measurements", "r²SCAN": 298.27, "HSE06": 298.52, "PBEsol": 297.99}, {"member": "α-cristobalite SiO₂(101) with 4.9 single silanols per nm²", "note": "1s of C in CF3COOH (which has no bond to the surface), bonded to 2 O and C; its own record has a doubt; its sort is unchecked against measurements. Its energy was slow to settle, probably as electrons drifted into a level that the hole pulls down, so every functional's value may include some or all of that transfer.", "HSE06": 296.15, "PBEsol": 295.64}, {"member": "amorphous SiO₂ with 4.1 Si–CH₃ per nm²", "note": "1s of C in CF3COOH (which has no bond to the surface), bonded to 2 O and C; its own record has a doubt; its sort is unchecked against measurements. Its energy was slow to settle, probably as electrons drifted into a level that the hole pulls down, so every functional's value may include some or all of that transfer.", "r²SCAN": 294.78, "HSE06": 295.03, "PBEsol": 294.54}, {"member": "α-cristobalite SiO₂(101) with 2.4 OSiMe₃ and 2.4 OH per nm²", "note": "1s of C in CF3COOH (which has no bond to the surface), bonded to 2 O and C; its own record has a doubt; its sort is unchecked against measurements. Its energy was slow to settle, probably as electrons drifted into a level that the hole pulls down, so every functional's value may include some or all of that transfer.", "r²SCAN": 294.89, "HSE06": 295.22, "PBEsol": 294.74}]}]}